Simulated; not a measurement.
{"formula": "TmAgSn", "space_group": "P6_3mc", "property": "Mössbauer parameters", "of": {"nucleus": "119Sn"}, "method": {"name": "r²SCAN", "program": "our DFT code", "known_error": "In our tests its isomer shifts missed 27 measured ones by 0.12 mm/s on average, and its splittings were typically a quarter off, and too large for tin(II)."}, "notes": ["The parameters are for atoms at rest. Velocities are for the γ ray of 23.87 keV. The splitting has the sign of eQVzz, for the excited level's tabulated quadrupole moment Q of −132 mb (Stone, IAEA, INDC(NDS)-0833, 2021).", "The isomer shift is against CaSnO₃ or SnO₂, from the density at the nucleus by a straight line that is fitted to the measured shifts of 27 sites. How well it ranks similar crystals hasn't been tested. Any hyperfine field from the 4f moments of Tm is left out.", "Spin–orbit coupling is left out, which can move the gradients at and beside Sn. In our tests it moved some heavy elements' by next to nothing, and Bi's in Bi₂Se₃ by over half.", "The remaining notes are on the crystal's structure and ground state.", "Tm is calculated as trivalent, with its 4f electrons held in the core, so their moment and levels are left out. Its PAW file is pslibrary's, regenerated with an added f projector that was set by agreement with VASP.", "The ground state's values with spin–orbit coupling are our DFT code's without it, plus the changes that VASP finds in r²SCAN, since our DFT code can't add it with our PAW files that hold 4f electrons in the core."], "caution": "The crystal's structure or ground state is in some doubt; see the notes after the results.", "structure": {"cell": {"a": 4.663, "c": 7.334}, "sites": [["Tm", "2a", 0, 0, 0], ["Ag", "2b", "1/3", "2/3", 0.1782], ["Sn", "2b", "1/3", "2/3", 0.7788]], "relaxed_in": "r²SCAN", "starting_structure": "a calculated one from the Materials Project"}, "values": {"sites": {"Sn": {"isomer_shift_mm_per_s": 1.66, "quadrupole_splitting_mm_per_s": -0.46, "Vzz_1e21_V_per_m2": 5.56, "asymmetry": 0, "Vzz_axis": "along c (towards a neighbouring Ag)"}}}, "ground_state": {"method": "r²SCAN", "program": "our DFT code", "energy_above_hull_meV_per_atom": 0, "magnetic_order_without_4f_moments": "none"}, "notes_on_the_results": {"notes": ["By Löwdin's projections, Sn's valence shell holds 1.39 s and 3.41 p electrons, of which the p orbital along the axis of Vzz holds 1.09 electrons, and the two across it 1.16 each on average. These counts move charge from anions to cations, so they compare only between sites with like neighbours, and to about 0.03 electron. In our tests an imbalance of under 0.2 electron followed the gradient poorly. In a few test crystals an s electron was worth about +3.6 mm/s of shift, and a p electron −0.4.", "The remaining notes are on the crystal's structure and ground state.", "Only estimates put some other structures of this formula higher, so one may still be lower. They rest partly on a stored DFT result in VASP's r²SCAN, shifted by a fit to the scale of our DFT code's r²SCAN, and partly on structures that a learned potential relaxed, and DFT didn't."]}, "run_times": {"this_property": ["Our DFT code, r²SCAN single point with electric field gradients, 2 runs (6 atoms): 25 s (1,764 k-points) and 40 s (3,300 k-points) on 4 vCPUs (AMD EPYC).", "Our DFT code, r²SCAN single point (6 atoms, 847 k-points): 19 s on 4 vCPUs (AMD EPYC).", "Together these used 5.6 vCPU-minutes."]}}